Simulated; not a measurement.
{"formula": "Ca2PtCu", "space_group": "P2_1/m", "property": "plasma frequency and Fermi velocity", "method": {"name": "r²SCAN", "program": "The DFT code and BoltzTraP2 26.3.1", "known_error": "In our tests on 28 metals, its plasma frequencies missed the measured ones by 13% in the median and were mostly too high, most of all in the magnets Fe and FeSn, at 1.7 and 2.6 times the measured."}, "notes": ["BoltzTraP2 interpolated the bands from 818 irreducible k-points. The sums over the Fermi surface are at 300 K, without spin–orbit coupling. The plasma frequency is Drude's, unscreened. All electrons are taken to have one mean free path λ, which isn't calculated. Correlations that make electrons heavier are left out."], "structure": {"cell": {"a": 5.711, "b": 4.251, "c": 8.15, "beta": 110.95}, "sites": [["Ca", "2e", 0.2112, 0.25, 0.4339], ["Ca", "2e", 0.2223, 0.25, 0.924], ["Pt", "2e", 0.6267, 0.25, 0.282], ["Cu", "2e", 0.6342, 0.25, 0.7824]], "relaxed_in": "r²SCAN", "starting_structure": "a calculated one from the Open Quantum Materials Database"}, "values": {"plasma_frequency_eV": 3.84, "rms_fermi_velocity_1e5_m_per_s": 6.22, "resistivity_times_mean_free_path_1e-16_ohm_m2": 22.3, "lowest_plasma_frequency_eV": 2.9, "highest_plasma_frequency_eV": 4.6, "resistivity_times_mean_free_path_along_best_axis_1e-16_ohm_m2": 15.7, "resistivity_times_mean_free_path_along_worst_axis_1e-16_ohm_m2": 38.0}, "ground_state": {"method": "r²SCAN", "program": "dft", "energy_above_hull_meV_per_atom": 9, "magnetic_order": "none"}, "notes_on_the_results": {"notes": ["The plasma frequency is 4.60 eV along b, 3.82 at 3° from c and 2.90 at 3° from the normal to the bc plane, with a root mean square of 3.84. On their own k-mesh, these sums have 0.34 states per eV and atom at the Fermi level.", "The resistivity times λ is 15.7 × 10⁻¹⁶ Ω m² along b, 22.5 at 6° from c and 38.0 at 6° from the normal to the bc plane, with a harmonic mean of 22.3."]}, "run_times": {"this_property": ["r²SCAN single point with band energies, 5 runs (8 atoms, 240 k-points): from 11 s (bands at 112 k-points) to 23 s (bands at 320 k-points) on 16 vCPUs (AMD EPYC), summing to 87 s.", "BoltzTraP2, band interpolation and Boltzmann transport, 3 runs (8 atoms, 4 bands): from 4 s (112 irreducible k-points) to 6 s (818 irreducible k-points) on 4 vCPUs (AMD EPYC), summing to 15 s.", "Together these used 24 vCPU-minutes."]}}